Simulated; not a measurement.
{"formula": "CoSb3(PO4)6", "space_group": "P1", "property": "magnetic ground state among collinear orders", "method": {"name": "r²SCAN+U (U = 2.3 eV on Co)", "program": "dft", "known_error": "On oxides and halides with a U in our tests, it told rightly whether a magnet has a net moment or is an antiferromagnet in 158 of 184, missed measured ordered moments by 0.3 μB on average, and gave an order to 10 of 11 that really have none. Its competing phases and elements may have used any of our builds. Put on one zero, their energies agreed within 0.13 meV per atom in nine of ten, but about one magnetic run in fifty ended in another state."}, "notes": ["The moments are spins alone, and a site's is that within a sphere whose radius is about 0.4 of its atom's shortest bond.", "A label such as O19 counts that element's sites, in the structure's order.", "The values with spin–orbit coupling rest on a further run, with no atom moved and the spins started along c. All the others leave it out.", "In our tests on oxides, the gap in r²SCAN with a U missed measured ones by 0.5 eV on average, and was about as often too wide as too narrow.", "With a U, an order of the d orbitals can distort a crystal far more than it really does."], "caution": "Some of these results are doubtful; see the notes after them.", "structure": {"cell": {"a": 8.265, "b": 8.278, "c": 8.822, "alpha": 62.26, "beta": 62.41, "gamma": 60.1}, "sites": [["Co", "1a", 0, 0, 0], ["Sb", "1a", 0.2821, 0.2871, 0.1467], ["Sb", "1a", 0.4911, 0.4931, 0.5239], ["Sb", "1a", 0.7901, 0.7913, 0.6279], ["P", "1a", 0.1003, 0.3912, 0.8227], ["P", "1a", 0.1744, 0.8962, 0.3225], ["P", "1a", 0.39, 0.6865, 0.8244], ["P", "1a", 0.6044, 0.1767, 0.3237], ["P", "1a", 0.6834, 0.1034, 0.8255], ["P", "1a", 0.8945, 0.6049, 0.3224], ["O", "1a", 0.014, 0.2609, 0.8416], ["O", "1a", 0.0294, 0.3946, 0.3133], ["O", "1a", 0.1266, 0.3526, 0.0006], ["O", "1a", 0.1456, 0.9428, 0.1495], ["O", "1a", 0.2594, 0.885, 0.8424], ["O", "1a", 0.2615, 0.0317, 0.3073], ["O", "1a", 0.3027, 0.3602, 0.6757], ["O", "1a", 0.3185, 0.6826, 0.3728], ["O", "1a", 0.3521, 0.5205, 0.0003], ["O", "1a", 0.36, 0.6647, 0.6743], ["O", "1a", 0.3951, 0.2624, 0.3115], ["O", "1a", 0.5176, 0.1308, 0.0005], ["O", "1a", 0.6089, 0.6504, 0.7783], ["O", "1a", 0.6135, 0.982, 0.481], ["O", "1a", 0.6231, 0.3218, 0.374], ["O", "1a", 0.6531, 0.9644, 0.7778], ["O", "1a", 0.6638, 0.3028, 0.6756], ["O", "1a", 0.6802, 0.6245, 0.3726], ["O", "1a", 0.7565, 0.1493, 0.1517], ["O", "1a", 0.8808, 0.0187, 0.8486], ["O", "1a", 0.923, 0.6176, 0.4785], ["O", "1a", 0.9442, 0.7533, 0.1486], ["O", "1a", 0.967, 0.6109, 0.7743], ["O", "1a", 0.979, 0.9266, 0.4774]], "relaxed_in": "r²SCAN+U (U = 2.3 eV on Co)", "starting_structure": "a calculated one from the Alexandria database"}, "values": {"magnetic_order": "ferromagnetic", "kind_of_order_is_decided_in_this_method": false, "net_moment_μB_per_formula_unit": 4.0, "magnetisation_T": 0.11, "site_moments_μB": {"Co": 3.13, "O19": 0.06, "O22": 0.05, "O4": 0.09, "O5": 0.07, "O1": 0.06, "O20": 0.11}, "with_spin_orbit": {"sizes_of_spin_moments_μB": {"Co": 3.13}, "net_spin_moment_μB_per_formula_unit": 4.0}, "without_it_on_the_same_k_points": {"sizes_of_spin_moments_μB": {"Co": 3.13}, "net_spin_moment_μB_per_formula_unit": 4.0}, "list_of_orders": [{"order": "spins opposed in half of the Co–Co pairs at 8.27 Å and all at 8.82 Å", "energy_meV_per_magnetic_atom": -0.1}, {"order": "spins opposed in half of the Co–Co pairs at 8.27 Å and none at 8.82 Å", "energy_meV_per_magnetic_atom": 0.0}, {"order": "spins opposed in all of the Co–Co pairs at 8.27 Å and all at 8.82 Å", "energy_meV_per_magnetic_atom": 0.0}, {"order": "spins opposed in none of the Co–Co pairs at 8.27 Å and all at 8.82 Å", "energy_meV_per_magnetic_atom": 0.0}, {"order": "parallel spins", "energy_meV_per_magnetic_atom": 0}]}, "ground_state": {"method": "r²SCAN+U", "program": "dft", "energy_above_hull_meV_per_atom": 0}, "notes_on_the_results": {"notes": ["By their coarse meshes of k-points, the list's energies can be several meV off.", "The crystal's structure is within 0.1 Å of space group R3.", "The crystal's relaxation began in space group R3 with 34 atoms in the primitive cell, and didn't keep that symmetry.", "The magnetic order is undecided, since the lowest states are too close to rank with confidence. One of them has opposed spins and no net moment, and the values are for another. The spins lie 8.3 Å or more apart and hardly couple, so they would be paramagnetic at all but the lowest temperatures.", "No state is clearly lower than this one, of those found from nine collinear starts. The list's distances and energies, per Co, are from rougher runs with fewer k-points, on the structure relaxed from parallel spins. With the full k-points, and relaxed only where that promised a gain, the best other state lies 0.1 meV per Co lower. That is so slight that parallel spins are shown by convention. In the rougher runs, an opposed order at 0.0 meV per Co has a gap in r²SCAN+U that is 0.05 eV wider than parallel spins'. The list leaves out further states, from 0.0 up.", "The electrons with a U may settle in several states, and this is the lowest that a search found in this cell. The orbitals with a U have less symmetry than the starting structure, and the atoms were free to follow."]}}